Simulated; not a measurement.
{"formula": "WRuB", "space_group": "C2/m", "property": "relaxed structure and formation energy", "method": {"name": "r²SCAN", "program": "dft", "known_error": "On alloys and other crystals with few anions or none in our tests, it missed measured formation enthalpies by 0.05 eV per atom and volumes by 1.5% on average. Its competing phases and elements may have used any of our builds. Put on one zero, their energies agreed within 0.13 meV per atom in nine of ten, but about one magnetic run in fifty ended in another state."}, "notes": ["A learned potential took the relaxation's first steps, and DFT finished it. No distortion of lower symmetry was looked for, except any that an order of spins or orbitals brings, so the crystal may be unstable against one.", "The values with spin–orbit coupling rest on a further run, with no atom moved. All the others leave it out.", "The hull is built from a list of measured and predicted phases of these elements, in the same method. Most of those were relaxed by a learned potential and then loosely by DFT, which in a few left the potential's cell as it was.", "In our tests the cohesive energies of 22 transition metals missed by 0.4 eV per atom on average, and a compound carries its elements' errors in proportion.", "The states at the Fermi level are averaged over about 0.1 eV.", "The formation energy is relative to bcc W, hcp Ru and α-rhombohedral B."], "values": {"formation_energy_eV_per_atom": -0.246, "energy_above_hull_meV_per_atom": 32, "cohesive_energy_eV_per_atom": 7.06, "band_gap_eV": 0.0, "states_at_fermi_level_per_eV_per_atom": 0.48, "unenhanced_sommerfeld_coefficient_mJ_per_K2_per_mol_of_atoms": 1.14, "density_g_per_cm3": 14.16, "volume_Å3_per_atom": 11.56, "magnetic_order": "none", "formation_energy_with_spin_orbit_eV_per_atom": -0.236, "band_gap_with_spin_orbit_eV": 0.0, "states_at_fermi_level_with_spin_orbit_per_eV_per_atom": 0.49, "dimensions_of_bonding": 3, "is_polar": false, "nearest_neighbours_Å": {"B–B": 1.79, "Ru–B": 2.2, "W–B": 2.28}, "neighbours": {"W": "4 B (2 at 2.28, 1 at 2.36 and 1 at 2.54 Å), 7 Ru at 2.74 to 3.11 Å and 4 W (2 at 2.88 and 2 at 2.91 Å)", "Ru": "3 B (2 at 2.20 and 1 at 2.30 Å), 7 W at 2.74 to 3.11 Å and 4 Ru (1 at 2.75, 1 at 2.80 and 2 at 2.91 Å)", "B": "2 B at 1.79 Å (109° apart), 3 Ru (2 at 2.20 and 1 at 2.30 Å) and 4 W (2 at 2.28, 1 at 2.36 and 1 at 2.54 Å)"}, "lowest_mixture_of_other_formulas": [{"formula": "W2RuB2", "space_group": "Pnnm", "share_of_atoms": 0.556, "formation_energy_eV_per_atom": -0.321, "structure_is_by_analogy": true}, {"formula": "WRu2B", "space_group": "C2/m", "share_of_atoms": 0.444, "formation_energy_eV_per_atom": -0.222, "structure_is_from": "our own calculations"}], "energy_above_that_mixture_meV_per_atom": 32}, "structure": {"cell": {"a": 10.699, "b": 2.907, "c": 4.547, "beta": 101.23}, "sites": [["W", "4i", 0.1452, 0, 0.3232], ["Ru", "4i", 0.424, 0, 0.2186], ["B", "4i", 0.2328, 0, 0.8848]], "relaxed_in": "r²SCAN", "before_relaxation": {"source": "a calculated one from the Alexandria database", "space_group": "C2/m", "cell": {"a": 10.898, "b": 2.919, "c": 4.55, "beta": 101.7}, "sites": [["W", "4i", 0.1446, 0, 0.3224], ["Ru", "4i", 0.4253, 0, 0.2168], ["B", "4i", 0.2327, 0, 0.884]]}}, "notes_on_the_results": {"notes": ["Another structure of this formula, one built by analogy with a form of WFeB, in space group Pnma, lies 28 meV per atom above the crystal.", "The relaxed crystal is itself among the listed phases, one from Alexandria.", "No lower state came from starting with parallel or opposed spins."]}, "run_times": {"relaxation_and_ground_state": ["The learned potential PET-MAD, first guess at the structure, which DFT may not use (6 atoms): 15 s on 4 vCPUs (AMD EPYC).", "r²SCAN single point, 9 runs (6 atoms): from 9 s (144 k-points, spin-polarised) to 29 s (1,440 k-points) on 4 vCPUs (Intel Xeon), summing to 2.5 min.", "r²SCAN single point, 4 runs (12 atoms, spin-polarised, light settings): from 10 s (288 k-points) to 21 s (270 k-points) on 16 vCPUs, summing to 61 s.", "r²SCAN relaxation (6 atoms, 588 k-points, 9 steps): 12 s on 16 vCPUs (Intel Xeon).", "r²SCAN single point with band energies (6 atoms, 756 k-points, bands at 881 k-points): 12 s on 16 vCPUs (Intel Xeon).", "r²SCAN single point with density of states (6 atoms, 384 k-points, 3,072-point k-mesh for the density of states): 8 s on 16 vCPUs (Intel Xeon).", "r²SCAN+SOC single point with density of states (6 atoms, 384 k-points, 3,072-point k-mesh for the density of states): 32 s on 16 vCPUs (Intel Xeon).", "Together these used 44 vCPU-minutes."]}}